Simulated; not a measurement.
{"formula": "Na4SiSe4", "space_group": "Pnma", "property": "band gap under pressure", "method": {"name": "r²SCAN+rVV10, from cells of slightly less and more volume with the shape and atoms relaxed, at 0 K", "program": "dft", "known_error": "In our tests of r²SCAN on nine mostly stiff crystals without moments, the gap's dE/d ln V was on average 1.0 eV from the measured one and its dE/dP 7 meV per GPa, though a soft crystal's error per GPa can be many times that."}, "notes": ["The remaining notes are on the crystal's structure and ground state.", "A real form can lie above another if it is made at high pressure or temperature. DFT can also misrank two forms, as r²SCAN puts rutile above anatase, and hcp Co above bcc.", "The gap in r²SCAN+rVV10 is typically 20 to 30% too narrow, by our tests."], "caution": "The crystal's structure or ground state is in some doubt; see the notes after the results.", "values": {"gap_slope_with_pressure_meV_per_GPa": 80.1, "gap_slope_with_log_volume_eV": -1.78, "least_direct_gap_slope_with_log_volume_eV": -1.78, "hydrostatic_bulk_modulus_GPa": 22.2}, "structure": {"cell": {"a": 14.129, "b": 9.091, "c": 7.121}, "sites": [["Na", "4a", 0, 0, 0], ["Na", "4c", 0.0477, 0.25, 0.5033], ["Na", "8d", 0.2342, 0.5518, 0.6397], ["Si", "4c", 0.3338, 0.25, 0.7251], ["Se", "4c", 0.1793, 0.25, 0.8239], ["Se", "4c", 0.3579, 0.25, 0.4087], ["Se", "8d", 0.0953, 0.5464, 0.3456]], "relaxed_in": "r²SCAN+rVV10", "starting_structure": "a measured one from the Crystallography Open Database"}, "ground_state": {"method": "r²SCAN+rVV10", "program": "dft", "energy_above_hull_meV_per_atom": 14, "band_gap_eV": 2.79, "magnetic_order": "none"}, "notes_on_the_results": {"notes": ["With 2% less and more volume (steps of 0.02 in ln V), and the shape and atoms relaxed, the pressure changes by +0.47 and −0.42 GPa, which is a bulk modulus of 22.2 GPa. Each 1% of volume changes a by 0.49%, b by 0.24% and c by 0.26%.", "The r²SCAN+rVV10 gap changes by +35 meV when squeezed and by −36 meV when stretched, so dE/d ln V is −1.78 eV and dE/dP is 80.1 meV per GPa.", "The gap stays direct, so the least direct gap has nearly the same slope.", "The remaining notes are on the crystal's structure and ground state.", "The crystal lies 14 meV per atom above another structure of this formula, one built by analogy with a form of Cs₄SiSe₄, in space group P-43n."]}, "run_times": {"this_property": ["r²SCAN+rVV10 relaxation in a fixed cell, 8 runs (36 atoms, 48 k-points): from 27 s (1 step) to 3.3 min (5 steps) on 16 vCPUs, summing to 11 min.", "r²SCAN+rVV10 single point with band energies, 3 runs (36 atoms, 12 k-points): from 14 s (bands at 19 k-points) to 15 s (bands at 34 k-points) on 16 vCPUs (AMD EPYC), summing to 44 s.", "Together these used 3.0 vCPU-hours."]}}